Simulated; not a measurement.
{"formula": "MgZnZrO4", "space_group": "Imma", "property": "band gap under pressure", "method": {"name": "r²SCAN, from cells of slightly less and more volume with the shape and atoms relaxed, at 0 K", "program": "dft", "known_error": "In our tests of r²SCAN on nine mostly stiff crystals without moments, the gap's dE/d ln V was on average 1.0 eV from the measured one and its dE/dP 7 meV per GPa, though a soft crystal's error per GPa can be many times that."}, "notes": ["The remaining notes are on the crystal's structure and ground state.", "The gap in r²SCAN is typically 20 to 30% too narrow, by our tests."], "values": {"gap_slope_with_pressure_meV_per_GPa": 18.6, "gap_slope_with_log_volume_eV": -2.81, "least_direct_gap_slope_with_log_volume_eV": -2.73, "hydrostatic_bulk_modulus_GPa": 151}, "structure": {"cell": {"a": 6.015, "b": 6.316, "c": 8.651}, "sites": [["Mg", "4c", 0.25, 0.25, 0.25], ["Zn", "4e", 0, 0.25, 0.638], ["Zr", "4a", 0, 0, 0], ["O", "8h", 0, 0.0184, 0.2393], ["O", "8i", 0.2327, 0.25, 0.0047]], "relaxed_in": "r²SCAN", "starting_structure": "a calculated one from the Alexandria database"}, "ground_state": {"method": "r²SCAN", "program": "dft", "energy_above_hull_meV_per_atom": 77, "band_gap_eV": 3.76, "magnetic_order": "none"}, "notes_on_the_results": {"notes": ["With 2% less and more volume (steps of 0.02 in ln V), and the shape and atoms relaxed, the pressure changes by +3.15 and −2.89 GPa, which is a bulk modulus of 151 GPa. Each 1% of volume changes a by 0.40%, b by 0.22% and c by 0.38%.", "The r²SCAN gap changes by +53 meV when squeezed and by −59 meV when stretched, so dE/d ln V is −2.81 eV and dE/dP is 18.6 meV per GPa.", "The least direct gap changes by +52 meV when squeezed and by −58 meV when stretched, so its dE/d ln V is −2.73 eV and its dE/dP is 18.1 meV per GPa."]}, "run_times": {"this_property": ["r²SCAN relaxation in a fixed cell, 6 runs (14 atoms, 6×6×6 k-mesh): from 4 s (1 step) to 26 s (4 steps) on 16 vCPUs, summing to 72 s.", "r²SCAN single point with band energies, 3 runs (14 atoms, 4×4×4 k-mesh, bands at 57 k-points): 9 to 10 s each on 4 vCPUs (AMD EPYC), summing to 29 s.", "Together these used 21 vCPU-minutes."]}}